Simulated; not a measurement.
{"formula": "K2TiW3O12", "space_group": "R-3m", "property": "orbital make-up of the electronic states", "method": {"name": "r²SCAN, with Löwdin's projections of the states", "program": "our DFT code", "known_error": "In our tests on 61 crystals, our DFT code and VASP agreed within 0.05 eV on a centre and 1 point on a share nine times in ten, but another choice of orbitals often changes a share by 10 to 60% of itself, and typically moves a centre by 0.1 eV, or by 0.3 for an early metal's d and 0.7 for a metal's p."}, "notes": ["Our DFT code projects the states on free atoms' orbitals, made orthogonal by Löwdin's method, and our own script averages over energy, so counts and shares are approximate.", "A shell's centre is the mean energy of the middle 80% of its filled states, over all its element's atoms, and its marks are the means around their 10% and 90% points. Its count includes its share of the bonds, so a formally empty shell has one too.", "What a shell has below the lowest energy that is counted, as in the 2s bands of N, O and F, is left out, so its count can be short.", "Energies are from the valence-band top, and states are counted down to −12 eV, or −17 for K 3p. A shell may have gaps between its marks, so its centre is a mean and needn't be a level. Weight in a distant band can pull a mark far out, and the centre too.", "The shares of the highest filled and the lowest empty state are means over any states that are degenerate with them. Those within 0.3 eV can differ, since a flatter band nearby can outweigh that state.", "The rest of the states lies in shells that aren't named, such as most elements' outer s, or in no orbital, as between the atoms. Most metals' empty p shells aren't projected on, so their neighbours' counts and shares take in part of that weight.", "These states are calculated without spin–orbit coupling, which would split W 5d.", "The remaining notes are on the crystal's structure and ground state.", "The gap in r²SCAN is typically 20 to 30% too narrow, by our tests.", "With spin–orbit coupling a gap in r²SCAN is usually too narrow, so it needn't be nearer the real one than the gap without."], "structure": {"cell": {"a": 7.263, "c": 17.575}, "sites": [["K", "6c", 0, 0, 0.3512], ["Ti", "3a", 0, 0, 0], ["W", "9d", 0.5, 0, 0.5], ["O", "18h", 0.1231, 0.8769, 0.1887], ["O", "18h", 0.1255, 0.8745, 0.9356]], "relaxed_in": "r²SCAN", "starting_structure": "a calculated one from the Alexandria database"}, "values": {"filled_shells": {"K 3p": {"electrons_per_atom": 6.0, "centre_eV": -12.05, "lower_mark_eV": -12.1, "upper_mark_eV": -12.0}, "Ti 3d": {"electrons_per_atom": 1.9, "centre_eV": -2.82, "lower_mark_eV": -4.9, "upper_mark_eV": -1.1}, "W 5d": {"electrons_per_atom": 3.0, "centre_eV": -4.15, "lower_mark_eV": -5.9, "upper_mark_eV": -1.9}, "O 2p": {"electrons_per_atom": 4.9, "centre_eV": -2.28, "lower_mark_eV": -5.0, "upper_mark_eV": -0.4}}, "shares_within_0.3_eV_of_the_valence_band_top_percent": {"O 2p": 97, "W 5d": 1, "the rest": 2}, "shares_within_0.3_eV_of_the_conduction_band_bottom_percent": {"W 5d": 69, "O 2p": 26, "Ti 3d": 1, "the rest": 3}, "shares_of_the_highest_filled_state_percent": {"O 2p": 98, "W 5d": 1, "the rest": 1}, "shares_of_the_lowest_empty_state_percent": {"W 5d": 67, "O 2p": 18, "Ti 3d": 10, "the rest": 4}}, "ground_state": {"method": "r²SCAN", "program": "our DFT code", "energy_above_hull_meV_per_atom": 26, "magnetic_order": "none"}, "notes_on_the_results": {"notes": ["The highest energy at which K 3p holds most of the states is −12.00 eV, and the next band begins 5.40 eV above that."]}, "run_times": {"this_property": ["Our DFT code, r²SCAN single point with density of states (18 atoms, 5×5×5 k-mesh, 10×10×10 k-mesh for the density of states): 31 s on 16 vCPUs (Intel Xeon)."]}}